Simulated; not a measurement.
{"formula": "Sr3Sc(BO3)3", "space_group": "R-3", "property": "pair of antisites", "of": {"defect": "Sc and Sr on each other's sites", "charge": 0}, "method": {"name": "r²SCAN supercell, relaxed in a fixed cell", "program": "dft", "known_error": "It wasn't checked against measurement; in our tests larger cells changed it by up to 0.52 eV, and may change it by more where the two atoms aren't neighbours or leave their sites."}, "notes": ["Two nearby atoms of unlike elements, from among B, Sc and Sr, were exchanged in a supercell of 128 atoms that repeats every 12.1 Å, and all atoms were relaxed in the fixed cell.", "Only the neutral defect was calculated, though in a crystal with a gap a charged one may cost less.", "An element's sites are numbered in the order in which the structure lists them.", "The remaining notes are on the crystal's structure and ground state.", "The gap in r²SCAN is typically 20 to 30% too narrow, by our tests."], "structure": {"cell": {"a": 12.119, "c": 9.193}, "sites": [["Sr", "18f", 0.0404, 0.4709, 0.3088], ["Sc", "3a", 0, 0, 0], ["Sc", "3b", 0, 0, 0.5], ["B", "18f", 0.0569, 0.1931, 0.2333], ["O", "18f", 0.006, 0.2646, 0.1857], ["O", "18f", 0.0338, 0.8788, 0.1394], ["O", "18f", 0.0526, 0.1645, 0.3799]], "relaxed_in": "r²SCAN", "starting_structure": "a measured one from the Crystallography Open Database"}, "values": {"energy_to_exchange_two_nearby_atoms_eV": 1.66}, "ground_state": {"method": "r²SCAN", "program": "dft", "energy_above_hull_meV_per_atom": 0, "magnetic_order": "none"}, "notes_on_the_results": {"notes": ["The cheapest pair is Sc1–Sr (3.97 Å), whose exchange takes 1.66 eV.", "The mean distance to the atoms that were nearest to each site goes from 2.14 to 2.48 Å with Sr on Sc1's site (6 O, which end at 2.44 to 2.60 Å) and from 2.67 to 2.46 Å with Sc on Sr's site (8 O, which end at 2.03 to 3.31 Å). Those atoms are each site's nearest before the swap, and needn't be so afterwards. The distances that shorten by 0.4 Å or more, to under 3.6 Å, are 2 O–Sc from 2.52 to 2.05 Å, 1 O–Sc from 2.76 to 2.10 Å, 1 O–Sc from 2.58 to 2.17 Å, 1 O–Sc from 2.75 to 2.28 Å, 1 O–Sr from 4.02 to 3.59 Å, 1 B–O from 3.57 to 3.08 Å and 6 more, which may include new bonds. In all, 2 O move by 0.7 to 0.9 Å.", "The crystal's gap in r²SCAN is 5.30 eV, and the swap leaves 4.0 empty states in it, about 4.7 eV above the valence band. Further empty levels lie down to about 0.2 eV under the conduction band.", "A learned potential (PET-OMat) gave DFT its first guesses. It also pushed the atoms around this pair to look for other minima, and the lowest that it reached in that way led DFT to the form that counts. Also relaxed: Sc1–Sr (4.54 Å), 0.01 eV higher; Sc1–Sr (3.97 Å) from its first guess, 0.17 eV higher. Further pairs were relaxed only with that potential, which puts Sc2–Sr (3.39 Å), B–Sc1 (2.99 Å), B–Sc2 (3.22 Å) and 2 more higher, though it can misrank them."]}, "run_times": {"this_property": ["The learned potential PET-OMat, relaxations of a supercell with an antisite pair (128 atoms, 7 defect positions): 4.1 min on 16 vCPUs (AMD EPYC).", "r²SCAN relaxation in a fixed cell, 5 runs (128 atoms, 4 k-points): from 27 s (5 steps) to 53 s (6 steps) on 16 vCPUs (AMD EPYC), summing to 3.1 min.", "r²SCAN single point, 11 runs: from 7 s (32 atoms, 4×4×4 k-mesh) to 67 s (128 atoms, 16 k-points) on 16 vCPUs (AMD EPYC), summing to 8.7 min.", "r²SCAN single point (32 atoms, 16 k-points): 10 s on 4 vCPUs (AMD EPYC).", "Together these used 4.2 vCPU-hours.", "Its runs, timed or not, include those on the perfect crystal."]}}